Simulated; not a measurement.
{"formula": "Sr2CuGe3", "space_group": "Fmmm", "property": "plasma frequency and Fermi velocity", "method": {"name": "r²SCAN", "program": "The DFT code and BoltzTraP2 26.3.1", "known_error": "In our tests on 28 metals, its plasma frequencies missed the measured ones by 13% in the median and were mostly too high, most of all in the magnets Fe and FeSn, at 1.7 and 2.6 times the measured."}, "notes": ["BoltzTraP2 interpolated the bands from 136 irreducible k-points. The sums over the Fermi surface are at 300 K, without spin–orbit coupling. The plasma frequency is Drude's, unscreened. All electrons are taken to have one mean free path λ, which isn't calculated. Correlations that make electrons heavier are left out."], "values": {"plasma_frequency_eV": 1.73, "rms_fermi_velocity_1e5_m_per_s": 4.7, "resistivity_times_mean_free_path_1e-16_ohm_m2": 78.8, "lowest_plasma_frequency_eV": 1.33, "highest_plasma_frequency_eV": 1.92, "resistivity_times_mean_free_path_along_best_axis_1e-16_ohm_m2": 65.0, "resistivity_times_mean_free_path_along_worst_axis_1e-16_ohm_m2": 132}, "structure": {"cell": {"a": 8.431, "b": 9.311, "c": 14.602}, "sites": [["Sr", "8f", 0.25, 0.25, 0.25], ["Sr", "8h", 0, 0.2432, 0], ["Cu", "8i", 0, 0, 0.3334], ["Ge", "8i", 0, 0, 0.1705], ["Ge", "16n", 0.2427, 0, 0.4151]], "relaxed_in": "r²SCAN", "starting_structure": "a calculated one, made by putting other elements into a structure from the Materials Project or the Crystallography Open Database and relaxing it with the learned potential PET-OMat"}, "ground_state": {"method": "r²SCAN", "program": "dft", "energy_above_hull_meV_per_atom": 0, "magnetic_order": "none"}, "notes_on_the_results": {"notes": ["The plasma frequency is 1.92 eV along a, 1.88 along c and 1.33 along b, with a root mean square of 1.73. On their own k-mesh, these sums have 0.12 states per eV and atom at the Fermi level.", "The resistivity times λ is 65.0 × 10⁻¹⁶ Ω m² along a, 66.3 along c and 132 along b, with a harmonic mean of 78.8."]}, "run_times": {"this_property": ["r²SCAN single point with band energies, 3 runs (12 atoms, 189 k-points): from 12 s (bands at 58 k-points) to 28 s (bands at 320 k-points) on 16 vCPUs (AMD EPYC), summing to 57 s.", "BoltzTraP2, band interpolation and Boltzmann transport, 2 runs (12 atoms, 5 bands): 2 s (58 irreducible k-points) and 3 s (136 irreducible k-points) on 4 vCPUs (AMD EPYC).", "Together these used 16 vCPU-minutes."]}}